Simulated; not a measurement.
{"material": "A free film of monoclinic (P2₁/c) Hf0.5Zr0.5O2 with (100) faces, 5 layers of cations thick, at its crystal's own lattice, bare", "series": ["A free film of Hf0.5Zr0.5O2 with faces that come from the fluorite cube's {100}, 5 layers of cations thick, at its crystal's own lattice, bare. What changes is the phase and its face.", "A free film of monoclinic (P2₁/c) Hf0.5Zr0.5O2 with (100) faces, at its crystal's own lattice, bare. What changes is the thickness.", "A free film of a compound in the phase monoclinic (P2₁/c) with (100) faces, 5 layers of cations thick, at its crystal's own lattice, bare. What changes is the compound."], "method": "Plane-wave PAW DFT in VASP 6.6.1, with static nuclei and a 600 eV cutoff, on a neutral periodic film of Hf5Zr5O20 with 14 Å of vacuum and a dipole correction. It was cut from the crystal's r²SCAN+rVV10 structure (indexed on a cell of 5.107, 5.209 and 5.268 Å at 90.0°, 99.2° and 90.0°), with a face of 5.209 × 5.268 Å at 90.0°. Hf and Zr fill alternate planes, which cross the film. Energies are on a 2×2 k-mesh that is shifted off Γ. Levels are on a 2×2 one with Γ, which can miss a band's edge, and so are HSE06's energies, as differences from r²SCAN+rVV10's. One-shot HSE06 is HSE06's energy and levels on r²SCAN+rVV10's orbitals, without self-consistency. There is no vibrational energy, substrate or electrode. The learned potential PET-MAD, with an electrostatic term of ours, relaxed 379 arrangements of a face on 1 cut between the layers of cations, with the inside held, and then 20 whole films. It also relaxed 3 starts made from the forms that like films take at another thickness or strain, in a smaller cell or in a like compound, or from its own with Hf and Zr exchanged. With steps from PET-MAD, r²SCAN+rVV10 relaxed 3 structures, and this is the lowest that keeps the phase. The others ended +0.11 and +0.24 eV from it. No larger cell was searched, and no other phase unless this film or a like one fell into it. Every atom was free, with no symmetry. The other functionals' values are single points on that structure and on its crystal's. By our own marks, a film keeps its phase if at most a twentieth of its middle layers' bonds break, as few are new, and as vectors they lie within 0.42 Å of the crystal's on average. A bond that moves by over 1.2 Å counts as broken.", "known_errors": ["r²SCAN+rVV10's bare surface energies, as means over Wulff shapes, against 17 measured on oxides, nearly all by calorimetry on powders: 28% off on average (our mark is 25%), and 7 are too large in size; the changes between them are 79% off (mark 50%), and 37 of 49 go the right way. This missed our marks. The measurements disagree too: monoclinic ZrO2 has 3.45 J/m² by its heat of solution (Radha et al., 2009), and 1.93 by that of adsorbing water (Drazin and Castro, 2015).", "r²SCAN+rVV10's shifts of the outer atoms, against 18 from diffraction on TiO2, Al2O3, MgO and ZnO: 64% off on average (our mark is 40%), and 12 are too large in size; 16 of 18 have the right sign. This missed our marks.", "The crystals' ionisation energies in HSE06, one-shot or self-consistent, against 9 from photoemission on oxides and GaN: 7% off on average (our mark is 10%), and 3 are too large in size; the changes between them are 71% off (mark 50%), and 24 of 27 go the right way. This missed our marks.", "A search with twice the effort, from another seed, found a lower form, by over 0.02 J/m², in 0 of 40 bare films that keep their phase. The largest gain was 0.00 J/m², or 0% of their mean surface energy.", "The records give the forms so found, but a film with no such start may have missed as much.", "In PBEsol, Quantum ESPRESSO's energies for each area differ from VASP's by 1.1% on average, in 82 of our bare films.", "On average over the 306 of our bare Hf0.5Zr0.5O2 films that had both, one-shot HSE06 differs from self-consistent HSE06 by 0.2% in the energy for each area, +0.05 eV (+0.6%) in the ionisation energy and +0.13 eV (+2.4%) in the gap."], "thickness_at_the_crystal's_density_nm": 1.26, "r²SCAN+rVV10_phase": "Of the 28 bonds that its middle has as cut, it has broken 0, and it has made 0 new. As vectors they lie 0.05 Å from the crystal's. The coordination there is 6.8. So it keeps its phase.", "energies": {"about": "The film's energy over that of its crystal, for the area of its two faces, so it's their mean.", "surface_energy_J_per_m2": {"r²SCAN+rVV10": 2.285, "r²SCAN": 2.052, "PBEsol": 1.921, "LDA": 2.175, "one-shot HSE06": 1.935, "HSE06": 1.931, "spread_as_percent_of_the_main_value": 16}, "the_compound's_usual_phase": "monoclinic (P2₁/c)", "the_film's_energy_over_that_phase's_crystal_meV_per_cation": {"r²SCAN+rVV10": 782.8, "r²SCAN": 702.9, "PBEsol": 658.1, "LDA": 745.2, "one-shot HSE06": 663.0, "HSE06": 661.5}}, "r²SCAN+rVV10_stress": {"about": "The film's stress beyond its crystal's, as the mean of its two faces. It's positive where a face would shrink, and x is along the cell's first axis.", "surface_stress_N_per_m": {"xx": 1.85, "yy": 1.57, "xy": -2.62}}, "levels_eV": {"the_top's_vacuum_over_the_bottom's": {"r²SCAN+rVV10": -0.23, "r²SCAN": -0.23, "PBEsol": -0.19, "LDA": -0.2, "HSE06": -0.25}, "about_the_edges": "Against the vacuum beside each face. The film's own edges are its last filled and first empty levels, wherever in the film they lie. The crystal's edges are those of the bulk, placed by the mean potential at the middle layers' cations, so they leave out surface states and confinement.", "the_film's_own_edges": {"r²SCAN+rVV10": {"top": {"ionisation_energy": 7.24, "electron_affinity": 3.22}, "bottom": {"ionisation_energy": 7.48, "electron_affinity": 3.45}, "gap": 4.02}, "one-shot HSE06": {"top": {"ionisation_energy": 7.99, "electron_affinity": 2.77}, "bottom": {"ionisation_energy": 8.22, "electron_affinity": 3.0}, "gap": 5.22}, "HSE06": {"top": {"ionisation_energy": 7.95, "electron_affinity": 2.85}, "bottom": {"ionisation_energy": 8.2, "electron_affinity": 3.11}, "gap": 5.1}}, "the_crystal's_edges": {"r²SCAN+rVV10": {"top": {"ionisation_energy": 7.6, "electron_affinity": 3.34}, "bottom": {"ionisation_energy": 7.83, "electron_affinity": 3.57}, "gap": 4.27}, "one-shot HSE06": {"top": {"ionisation_energy": 8.34, "electron_affinity": 2.89}, "bottom": {"ionisation_energy": 8.57, "electron_affinity": 3.12}, "gap": 5.45}, "HSE06": {"top": {"ionisation_energy": 8.32, "electron_affinity": 2.97}, "bottom": {"ionisation_energy": 8.58, "electron_affinity": 3.22}, "gap": 5.35}}, "a_triplet's_energy_over_this_state_in_r²SCAN+rVV10": "about 4.4. "}, "r²SCAN+rVV10_structure": {"about": "Coordinations are Hoppe's effective ones, with their weighted bond lengths. An anion's charge is Bader's, with its hydrogens'. A face's anions are those down to 1.2 Å under its outer layer of cations.", "space_group_within_0.05_A": "P1", "its_cut_leaves_two_like_faces": false, "the_crystal": {"coordination": 6.7, "bond_A": 2.134, "bader_charge_e": 2.66, "anions": ["4 O on 3 cations at 2.09 Å, -1.31 e", "4 O on 4 cations at 2.20 Å, -1.36 e"]}, "layers_of_cations_from_the_top": {"coordination": [4.7, 6.8, 6.8, 6.7, 5.2], "bond_A": [2.05, 2.148, 2.133, 2.131, 2.078], "bader_charge_e": [2.58, 2.63, 2.66, 2.65, 2.57]}, "spacings_between_them_A": [2.736, 2.214, 2.796, 2.201], "their_changes_from_the_crystal's_percent": [-2.0, -1.6, 0.2, -2.2], "each_face's_anions_and_any_foreign_ones_inside": {"top": ["2 O on 2 cations at 2.04 Å, -1.27 e", "2 O on 3 cations at 2.08 Å, -1.30 e"], "bottom": ["2 O on 2 cations at 1.97 Å, -1.21 e", "2 O on 4 cations at 2.24 Å, -1.38 e"]}, "cell_A": [[5.209, 0.0, 0.0], [0.0, 5.268, 0.0], [0.0, 0.0, 25.9]], "fractional_positions": {"O": "0.8818 0.4465 0.7300; 0.4210 0.9785 0.7215; 0.9966 0.8752 0.6682; 0.3985 0.4268 0.6619; 0.8871 0.2936 0.6250; 0.6071 0.7890 0.6167; 0.2697 0.1616 0.5577; 0.2368 0.6562 0.5554; 0.7489 0.1424 0.5352; 0.7638 0.6364 0.5333; 0.1572 0.0508 0.4643; 0.3505 0.5490 0.4630; 0.8488 0.4043 0.4341; 0.6594 0.9025 0.4338; 0.2645 0.3218 0.3654; 0.2506 0.8188 0.3653; 0.7450 0.2956 0.3390; 0.7696 0.7906 0.3390; 0.1792 0.2431 0.2703; 0.3199 0.7413 0.2700", "Zr": "0.6436 0.7133 0.6945; 0.9570 0.9106 0.5888; 0.4610 0.8918 0.5029; 0.9557 0.0617 0.3948; 0.4338 0.0462 0.3080", "Hf": "0.1171 0.2227 0.6932; 0.5529 0.4132 0.5876; 0.0498 0.3923 0.5025; 0.5552 0.5630 0.3947; 0.0730 0.5458 0.3116"}}, "run_times": ["a crystal's r²SCAN+rVV10 relaxation in VASP, with steps from PET-MAD (12 atoms): 255 s on 16 vCPUs (AMD EPYC).", "a search of the faces with the learned potential PET-MAD, 2 runs (30 atoms): 229 to 492 s each on 16 vCPUs (AMD EPYC).", "a film's r²SCAN+rVV10 relaxation in VASP, with steps from PET-MAD, 3 runs (30 atoms): 389 to 586 s each on 16 vCPUs (AMD EPYC).", "relaxations with the learned potential PET-MAD, 2 runs (30 atoms): 30 to 36 s each on 8 vCPUs (AMD EPYC).", "a film's single points in VASP, in r²SCAN+rVV10, r²SCAN, PBEsol and the LDA, with Bader's charges by critic2 (30 atoms): 426 s on 16 vCPUs (AMD EPYC).", "a film's r²SCAN+rVV10 single point in VASP, as a triplet (30 atoms): 737 s on 16 vCPUs (Intel Xeon).", "a film's one-shot HSE06 single point in VASP, after one in r²SCAN+rVV10 (30 atoms): 379 s on 16 vCPUs (Intel Xeon).", "a film's HSE06 single point in VASP, after one in r²SCAN+rVV10 (30 atoms): 2,677 s on 16 vCPUs (Intel Xeon).", "a crystal's single points in VASP, in r²SCAN+rVV10, r²SCAN, PBEsol and the LDA, with Bader's charges by critic2 (12 atoms): 189 s on 8 vCPUs (AMD EPYC).", "a crystal's one-shot HSE06 single point in VASP, after one in r²SCAN+rVV10, 2 runs (12 atoms): 116 to 210 s each on 8 vCPUs (AMD EPYC).", "a crystal's HSE06 single point in VASP, after one in r²SCAN+rVV10 (12 atoms): 523 s on 16 vCPUs (Intel Xeon).", "a crystal's single points in VASP, in r²SCAN+rVV10, r²SCAN, PBEsol and the LDA, with Bader's charges by critic2 (12 atoms): 322 s on 16 vCPUs (AMD EPYC).", "a crystal's HSE06 single point in VASP, after one in r²SCAN+rVV10 (12 atoms): 929 s on 32 vCPUs (AMD EPYC)."]}